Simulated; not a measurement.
{"material": "amorphous Hf₀.₇Nb₀.₃O₁.₅₆N₀.₃₉ on SiGe₃", "family": "amorphous insulators on silicon, germanium and other cubic channels", "design": {"channel": "SiGe3", "host": "Hf", "guest": "Nb", "share": 0.3, "nitrogen": 0.2}, "what": "one cell of amorphous Hf₀.₇Nb₀.₃O₁.₅₆N₀.₃₉", "formula": "Hf24Nb10N14O52", "method": "Quenched from the melt with the learned potential PET-MAD, which also gave the vibrations, and relaxed with its cell in r²SCAN (our DFT code). The gap with vibrations is from one snapshot, so its difference from the gap at rest is noisy. A gap is at Γ. It passes over one filled level for every 20 anions, and up to as many empty ones that are spread over fewer than ten atoms. The optical permittivity is from r²SCAN in VASP.", "check_against_measurements": {"summary": "This method failed its check, against internal photoemission from one group on 12 channels and photoemission from seven groups on silicon. Between channels, a change in the insulator's conduction edge over the channel's valence edge was 0.68 eV off (root mean square), where 0.5 was allowed and predicting no change gives 0.70. A change of insulator was 0.69 eV off for electrons, against 0.64, and 0.87 for holes, against 0.92. Without silica, both were about twice as far off as predicting no change. Against internal photoemission, the conduction edges of insulators other than silica lay 0.5 eV too low on silicon, on average, and 0.5 eV too high on germanium. Barriers for holes were 0.7 eV too high on average, and Al₂O₃'s and HfO₂'s on silicon 0.9 to 2.3 eV too high. Nine of the alloy channels weren't compared, SiGe among them. The channel's gap, which the barrier for electrons subtracts, is unchecked, as are the density, the permittivity and the bonds.", "properties": {}}, "caveats": ["By our own rule, a cell is partly crystallised if its cations' strongest Bragg peak is over half a perfect crystal's. Glassy ones have 0.15 to 0.4 of it, and some lie between.", "The hybrid's gaps of these glasses can miss those of real films by about 2 eV either way. Silica's is 9.9 eV against a measured 8.9 (Afanas'ev and Stesmans, 2000)."], "quench_ps": 14.1, "partly_crystallised": false, "density_g_cm3": 7.691, "optical_permittivity_zz": 5.024, "gap_ev": {"r2scan": 3.136, "hse06": 4.042, "dielectric_dependent_pbe0": 4.381, "dielectric_dependent_pbe0_with_vibrations": 4.021}, "cations": {"Hf": {"anions_around": 6.375, "median_bond_angstrom": 2.124}, "Nb": {"anions_around": 5.9, "median_bond_angstrom": 2.025}}, "largest_force_left_ev_angstrom": 0.042, "structure_from_learned_potential": {"lattice_angstrom": [[11.009, 0.0, 0.0], [0.0, 11.009, 0.0], [0.0, 0.0, 11.009]], "sites_fractional": [["O", 0.8426, 0.4659, 0.6126], ["Hf", 0.2605, 0.7866, 0.8736], ["Hf", 0.3803, 0.5779, 0.9963], ["Hf", 0.7061, 0.9554, 0.8992], ["O", 0.5246, 0.7753, 0.2818], ["O", 0.9071, 0.4458, 0.2926], ["O", 0.924, 0.7735, 0.644], ["Hf", 0.098, 0.9837, 0.399], ["Hf", 0.0375, 0.9613, 0.878], ["Nb", 0.1726, 0.5599, 0.242], ["O", 0.9705, 0.0412, 0.5094], ["N", 0.076, 0.7843, 0.833], ["Hf", 0.2714, 0.1401, 0.7811], ["Nb", 0.9089, 0.424, 0.7692], ["O", 0.9288, 0.8322, 0.0045], ["O", 0.7949, 0.7945, 0.228], ["O", 0.8105, 0.599, 0.0639], ["O", 0.0507, 0.3778, 0.6367], ["Hf", 0.4021, 0.3022, 0.097], ["N", 0.9998, 0.073, 0.0248], ["Nb", 0.4029, 0.0098, 0.0003], ["Hf", 0.7962, 0.6504, 0.6234], ["O", 0.1953, 0.1543, 0.4843], ["O", 0.1472, 0.8679, 0.5446], ["N", 0.0632, 0.5526, 0.0692], ["O", 0.5263, 0.9615, 0.4506], ["O", 0.5574, 0.6163, 0.458], ["O", 0.4471, 0.7838, 0.6079], ["O", 0.0112, 0.3155, 0.8957], ["Hf", 0.6807, 0.1346, 0.1351], ["N", 0.5298, 0.3938, 0.9703], ["O", 0.4289, 0.2099, 0.4729], ["Nb", 0.549, 0.2905, 0.3661], ["O", 0.5314, 0.612, 0.0942], ["O", 0.8803, 0.2358, 0.7164], ["N", 0.6936, 0.151, 0.9322], ["N", 0.5373, 0.3853, 0.2127], ["Hf", 0.1519, 0.1379, 0.1178], ["O", 0.4919, 0.1391, 0.0941], ["O", 0.6819, 0.5711, 0.248], ["N", 0.5438, 0.9314, 0.806], ["O", 0.9497, 0.281, 0.445], ["Hf", 0.6434, 0.7725, 0.1171], ["O", 0.7767, 0.3053, 0.1323], ["O", 0.8527, 0.5971, 0.801], ["O", 0.03, 0.8943, 0.2632], ["Hf", 0.3672, 0.0398, 0.4893], ["O", 0.6196, 0.1519, 0.3065], ["O", 0.4434, 0.1616, 0.8641], ["Hf", 0.3454, 0.8242, 0.205], ["O", 0.2391, 0.6775, 0.7213], ["N", 0.3055, 0.2391, 0.2488], ["Nb", 0.5533, 0.7983, 0.4831], ["N", 0.1543, 0.4323, 0.3672], ["O", 0.8525, 0.6203, 0.4487], ["O", 0.0875, 0.5888, 0.573], ["O", 0.413, 0.4251, 0.407], ["N", 0.3156, 0.6475, 0.2832], ["N", 0.253, 0.9726, 0.8981], ["Hf", 0.0158, 0.1863, 0.5976], ["N", 0.272, 0.7192, 0.0468], ["O", 0.431, 0.6899, 0.8547], ["O", 0.2519, 0.2351, 0.9914], ["O", 0.0635, 0.3082, 0.128], ["O", 0.073, 0.1347, 0.2815], ["Hf", 0.8988, 0.9412, 0.1527], ["Hf", 0.9563, 0.6595, 0.9447], ["Hf", 0.6779, 0.4581, 0.0904], ["Nb", 0.2703, 0.3015, 0.3961], ["N", 0.7071, 0.9547, 0.0843], ["Hf", 0.8755, 0.1879, 0.8933], ["Nb", 0.0931, 0.7477, 0.6445], ["O", 0.6825, 0.8031, 0.5943], ["Hf", 0.8601, 0.6244, 0.2639], ["O", 0.6468, 0.3754, 0.4668], ["Hf", 0.4927, 0.5658, 0.2942], ["O", 0.2672, 0.478, 0.8853], ["O", 0.6261, 0.5993, 0.6932], ["Hf", 0.537, 0.4751, 0.592], ["O", 0.6741, 0.7668, 0.913], ["O", 0.3404, 0.0324, 0.6594], ["Hf", 0.9335, 0.2646, 0.258], ["N", 0.4729, 0.8718, 0.0625], ["O", 0.8645, 0.008, 0.8245], ["O", 0.2846, 0.4553, 0.1116], ["O", 0.8409, 0.1029, 0.2284], ["O", 0.2862, 0.9321, 0.3589], ["O", 0.2531, 0.299, 0.7114], ["Nb", 0.5789, 0.2709, 0.8575], ["O", 0.088, 0.0933, 0.752], ["O", 0.0537, 0.5183, 0.8354], ["O", 0.044, 0.6521, 0.2974], ["Hf", 0.9794, 0.4658, 0.4706], ["Nb", 0.5548, 0.7703, 0.7669], ["Hf", 0.2096, 0.4798, 0.7031], ["O", 0.2836, 0.999, 0.1332], ["O", 0.3711, 0.4978, 0.634], ["O", 0.5804, 0.3314, 0.703], ["O", 0.7836, 0.3705, 0.8806], ["Nb", 0.1256, 0.4175, 0.9892]]}, "structure_after_r2scan": {"lattice_angstrom": [[10.939, -0.144, 0.07], [-0.144, 10.826, -0.159], [0.07, -0.159, 11.383]], "sites_fractional": [["O", 0.8455, 0.4741, 0.6191], ["Hf", 0.2828, 0.7945, 0.8492], ["Hf", 0.3723, 0.6028, 0.0242], ["Hf", 0.7019, 0.9542, 0.896], ["O", 0.5428, 0.7545, 0.3193], ["O", 0.8979, 0.4476, 0.3051], ["O", 0.9428, 0.7835, 0.634], ["Hf", 0.0884, 0.9914, 0.3979], ["Hf", 0.0505, 0.9588, 0.8799], ["Nb", 0.1538, 0.527, 0.217], ["O", 0.9591, 0.0287, 0.5119], ["N", 0.0969, 0.7862, 0.8138], ["Hf", 0.2721, 0.1529, 0.8074], ["Nb", 0.9097, 0.4235, 0.7663], ["O", 0.9563, 0.8248, 0.0031], ["O", 0.8002, 0.7998, 0.2364], ["O", 0.8291, 0.5893, 0.0715], ["O", 0.0563, 0.3736, 0.6338], ["Hf", 0.4145, 0.294, 0.0676], ["N", 0.9994, 0.0755, 0.0269], ["Nb", 0.4124, 0.9703, 0.0183], ["Hf", 0.8032, 0.6649, 0.6379], ["O", 0.1793, 0.1485, 0.4944], ["O", 0.177, 0.8959, 0.5562], ["N", 0.0884, 0.5499, 0.0517], ["O", 0.5012, 0.9523, 0.4692], ["O", 0.4975, 0.6114, 0.4756], ["O", 0.4656, 0.8031, 0.6435], ["O", 0.0012, 0.3236, 0.9092], ["Hf", 0.6859, 0.1305, 0.1291], ["N", 0.5546, 0.404, 0.9773], ["O", 0.4035, 0.1922, 0.4474], ["Nb", 0.5227, 0.276, 0.3446], ["O", 0.5462, 0.629, 0.096], ["O", 0.8795, 0.2342, 0.7188], ["N", 0.6954, 0.146, 0.9281], ["N", 0.5286, 0.3834, 0.2054], ["Hf", 0.1504, 0.1441, 0.1224], ["O", 0.4943, 0.1226, 0.08], ["O", 0.6801, 0.5703, 0.2607], ["N", 0.5122, 0.8973, 0.8835], ["O", 0.9396, 0.2754, 0.4515], ["Hf", 0.6257, 0.7864, 0.1643], ["O", 0.7777, 0.3033, 0.1349], ["O", 0.8528, 0.5972, 0.8081], ["O", 0.0401, 0.9006, 0.2521], ["Hf", 0.3425, 0.0297, 0.5123], ["O", 0.607, 0.1412, 0.2883], ["O", 0.4432, 0.2104, 0.8799], ["Hf", 0.2895, 0.831, 0.207], ["O", 0.2632, 0.6802, 0.6957], ["N", 0.3108, 0.2388, 0.2276], ["Nb", 0.551, 0.7921, 0.4875], ["N", 0.1378, 0.4196, 0.3593], ["O", 0.8677, 0.6236, 0.4612], ["O", 0.0954, 0.591, 0.5721], ["O", 0.3888, 0.4145, 0.3895], ["N", 0.3127, 0.6281, 0.2288], ["N", 0.2574, 0.9811, 0.8942], ["Hf", 0.0085, 0.1789, 0.599], ["N", 0.2896, 0.7699, 0.0223], ["O", 0.4509, 0.6597, 0.8663], ["O", 0.2386, 0.2339, 0.9908], ["O", 0.0674, 0.3236, 0.1422], ["O", 0.083, 0.149, 0.2937], ["Hf", 0.9053, 0.9371, 0.1436], ["Hf", 0.963, 0.6461, 0.9542], ["Hf", 0.685, 0.4626, 0.1031], ["Nb", 0.2494, 0.2837, 0.3723], ["N", 0.7145, 0.9404, 0.071], ["Hf", 0.8821, 0.1824, 0.8918], ["Nb", 0.1102, 0.7597, 0.6391], ["O", 0.7058, 0.7914, 0.5364], ["Hf", 0.8563, 0.6308, 0.2886], ["O", 0.6171, 0.3672, 0.4513], ["Hf", 0.4796, 0.558, 0.3001], ["O", 0.2701, 0.53, 0.8835], ["O", 0.6186, 0.6001, 0.6759], ["Hf", 0.5265, 0.4587, 0.584], ["O", 0.7206, 0.7971, 0.7843], ["O", 0.3594, 0.0813, 0.6739], ["Hf", 0.9339, 0.2706, 0.263], ["N", 0.462, 0.8801, 0.1507], ["O", 0.873, 0.002, 0.8315], ["O", 0.2927, 0.4388, 0.0829], ["O", 0.8434, 0.0994, 0.2237], ["O", 0.268, 0.9364, 0.3586], ["O", 0.2142, 0.3302, 0.7966], ["Nb", 0.6012, 0.2903, 0.8567], ["O", 0.0886, 0.1001, 0.7571], ["O", 0.0545, 0.5184, 0.8264], ["O", 0.0477, 0.6461, 0.272], ["Hf", 0.9807, 0.4626, 0.478], ["Nb", 0.553, 0.7475, 0.7695], ["Hf", 0.2098, 0.4925, 0.7024], ["O", 0.2569, 0.9946, 0.1246], ["O", 0.3577, 0.4349, 0.6261], ["O", 0.589, 0.3405, 0.7035], ["O", 0.7827, 0.3686, 0.8742], ["Nb", 0.1522, 0.4068, 0.9578]]}, "run_times": ["r²SCAN and HSE06 on the channel's crystal in our DFT code (8 atoms): 227 s on 16 vCPUs (AMD EPYC).", "melt, quench and vibrations of the glass with PET-MAD, 6 runs (100 atoms): 852 to 2,712 s each on 4 vCPUs (AMD EPYC, Intel Xeon).", "r²SCAN relaxation of the glass in our DFT code, 6 runs (100 atoms): 165 to 1,984 s each on 16 vCPUs (AMD EPYC, Intel Xeon).", "levels of the glass in our DFT code, once with HSE06 and twice with dielectric-dependent PBE0, 6 runs (100 atoms): 348 to 822 s each on 16 vCPUs (AMD EPYC, Intel Xeon).", "melt and quench of the insulator on the channel with PET-MAD, 10 runs (221 atoms): 824 to 1,153 s each on 16 vCPUs (AMD EPYC, Intel Xeon).", "r²SCAN relaxation of the stack in our DFT code, 10 runs (221 atoms): 248 to 1,446 s each on 16 vCPUs (AMD EPYC, Intel Xeon)."]}